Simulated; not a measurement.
{"formula": "TiNbGe", "space_group": "I4/mmm", "property": "electric field gradients and quadrupole couplings", "method": {"name": "r²SCAN", "program": "dft", "known_error": "In our tests on 74 crystals, 83 quadrupole couplings of various elements lay typically 10% from the measured ones, and within 25% four times in five, though small ones can be far off."}, "notes": ["The gradients are for atoms at rest. Vzz is the tensor's principal value of largest size. A coupling is the size of eQVzz/h, for the isotope's tabulated quadrupole moment Q (Stone, IAEA, INDC(NDS)-0833, 2021)."], "caution": "Some of these results are doubtful; see the notes after them.", "structure": {"cell": {"a": 3.775, "c": 14.279}, "sites": [["Ti", "4e", 0, 0, 0.1742], ["Nb", "4c", 0, 0.5, 0], ["Ge", "4e", 0, 0, 0.3566]], "relaxed_in": "r²SCAN", "starting_structure": "a calculated one from the Alexandria database"}, "values": {"sites": {"Ti": {"Vzz_1e21_V_per_m2": -4.33, "asymmetry": 0.0, "isotope": "49Ti", "quadrupole_coupling_size_MHz": 25.9, "highest_NQR_line_MHz": 5.54}, "Nb": {"Vzz_1e21_V_per_m2": -2.8, "asymmetry": 0.66, "Vzz_axis": "along c", "isotope": "93Nb", "quadrupole_coupling_size_MHz": 21.7, "highest_NQR_line_MHz": 3.48}, "Ge": {"Vzz_1e21_V_per_m2": -3.65, "asymmetry": 0.0, "isotope": "73Ge", "quadrupole_coupling_size_MHz": 17.3, "highest_NQR_line_MHz": 2.88}}}, "ground_state": {"method": "r²SCAN", "program": "dft", "energy_above_hull_meV_per_atom": 46, "magnetic_order": "none"}, "notes_on_the_results": {"notes": ["By Löwdin's projections, Nb's d orbitals hold 4.45 electrons, and dxy + dx²−y² − (dxz + dyz)/2 − dz² is +0.16, with z along the axis of Vzz. These counts move charge from anions to cations, so they compare only between sites with like neighbours, and to about 0.03 electron. A positive imbalance makes Vzz more positive, but uneven p orbitals, which aren't counted, often outweigh it.", "At Ti and Ge, a coarser mesh of k-points may change the gradient by up to a quarter, or by 0.04 × 10²¹ V/m² where it is small.", "The remaining notes are on the crystal's structure and ground state.", "The crystal lies 46 meV per atom above another structure of this formula, one from OQMD in space group P-62m."]}, "run_times": {"this_property": ["r²SCAN single point with electric field gradients (6 atoms, 3,888 k-points): 7 s on 16 vCPUs (Intel Xeon).", "r²SCAN single point with electric field gradients (6 atoms, 1,728 k-points): 24 s on 4 vCPUs (Intel Xeon).", "r²SCAN single point (6 atoms, 972 k-points): 26 s on 4 vCPUs (Intel Xeon).", "Together these used 5.2 vCPU-minutes."]}}